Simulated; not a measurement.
{"film": "amorphous Ga–Zn oxide (Ga:Zn = 1:1)", "defect": "one added Cl", "series": "Added Cl atoms in amorphous Ga–Zn oxide (Ga:Zn = 1:1), from site to site", "method": "Plane-wave PAW DFT in our DFT code, at the one k-point (¼, ¼, ¼) and at the film's own fixed lattice. r²SCAN found the structures, with the middle of a smooth cutoff at 330 eV in the searches and then at 540 eV. HSE06, DD-PBE0 and HISS are single points at those structures, at 510 eV. DD-PBE0 has 1/ε∞ = 0.306 of exact exchange, by the film's calculated ε∞, and HISS is a double range-separated hybrid. An even number of electrons was relaxed without spin, and then tested for a lower magnetic state in r²SCAN, but not in the hybrids. \"HSE06, relaxed\" is no single point, but has each structure converged again in HSE06. At each charge DFT relaxed starting structures about the site. Where a first round of those gave a form of the wanted sort, with an even number of electrons, a learned potential proposed more. The lowest form of that sort was taken, which needn't be the lowest in the cell. Where hops were searched, it then settled, step by step, into any lower minimum that it reaches with its charge kept, either over less than 0.2 eV or, if that minimum is no hop away, by a way no higher than its lowest hop. The film wasn't annealed about it. Only the ion Cl⁻ was searched, between the film's atoms or in the place of an O that it pushes out. The first starts lay within about 3.5 Å of the chosen O, and were followed wherever they relaxed to. A formation energy has the Fermi level at the same method's conduction edge, counts Cl from ½Cl₂ at rest, and has Kumagai and Oba's correction for a charge's images. The edges are from a 2×2×2 mesh through Γ. Electrons that spread over more than a quarter of the atoms are the band's, and give no value. Atoms' charges and spins, lengths and harmonic wavenumbers are r²SCAN's, the last with all but the defect's own atoms held. A free energy adds the ideal gases, those atoms' modes and an O₂'s spin states, less the chosen O's three modes for each O of the film that those atoms include or replace, and no other change in the film's vibrations or edges. To see whether the glass itself had relaxed, each of r²SCAN's forms was undone and relaxed, which can miss a gain. A form one hop away wasn't, and may include one. It's the end of a hop that was recorded, and others may end lower. In, Ga and Zn count as bonded to O, F or N within 2.65, 2.35 and 2.5 Å, and to Cl within 0.35 more. Two anions are bonded within 2.1 Å, or 2.3 with Cl. A metal's count of O leaves out an added O₂. Its bond to O is broken or made if it passes that length by 0.15 Å on both sides. Coordinates are in Å from the middle of the defect's anions, or from the O that has most of a lone hole, as are a form's distances to the chosen site and to other forms. The film's change leaves out any atom that is added or taken out, with its bonds.", "film's_making": "The film is modelled by 8 cubic, periodic and stoichiometric cells of 162 atoms, with no surface and no hydrogen of their own. A learned potential cooled each from a melt, at 10 K/ps from 1,900 to 700 K, at no pressure. r²SCAN relaxed the cells to zero pressure, though a cube keeps a shear stress of about 1 GPa, and aged them: it put a vacancy (neutral, and +2) or a proton at each O, or a hydride beside each metal atom, relaxed, undid that and relaxed again, and kept any form that was over 0.04 eV lower with no O–O or metal–metal bond. A wider search can still find lower ones. A sputtered or ALD film isn't made so, and its structure may differ.", "known_errors": "At 30 sites of ten such defects in three compositions, r²SCAN's search was repeated with up to twice the starts and other random shakes. Of their 55 forms, 51 kept their energy within 0.05 eV. The other four differed by 0.3 to 0.5 eV (20 to 35% of r²SCAN's mean gap), two each way, so a search can miss a lower form. In cells four times as large, relaxed again in r²SCAN at the lower cutoff and with no new search, 55 formation energies moved by 0.13 eV, and 39 levels by 0.12 (root mean squares; both about 9% of that gap). Those of charged added O, of two holes and of two trapped electrons moved by up to 0.5. At the same structures, 16 r²SCAN levels differed in VASP by 0.04 eV, and 47 formation energies by 0.08 (root mean squares; 3 and 6% of that gap).", "lab_check": "No energy or level of this defect in an amorphous film was compared with a measurement, so those and their trends with composition are unchecked. In crystals, the enthalpies of making ZnCl₂, GaCl₃ and InCl₃ from their metals' oxides and Cl₂, with O₂ given off, were compared with measured ones, at 298 K and with r²SCAN's harmonic modes. HSE06's were 0.06 eV off for each Cl (a root mean square; 25% of these small enthalpies), within our bar of 0.2 eV, r²SCAN's 28%, DD-PBE0's 24% and HISS's 9%. HSE06's changes between metals were off by 12% of the measured changes, within our bar of 50%. None has dispersion, which would lower these open crystals, so errors may cancel there. HSE06's gap of amorphous InGaZnO₄ is 21% under measured ones, and DD-PBE0's and HISS's are 8 to 9% over.", "cell": {"atoms": "Ga36 Zn36 O90", "side_Å": 12.53, "film's_density_g/cm³": 5.17}, "site": "cell 2, site 115, an O that was chosen at random, apart from its cell's others", "cell's_gap_eV": {"r²SCAN": 1.89, "HSE06": 3.14, "DD-PBE0": 4.41, "HISS": 4.07, "HSE06, relaxed": 3.17}, "calculated_static_permittivity_in_the_correction": 10.8, "charges": [{"charge": "−1", "starting_structures": "45", "it_is": "a chloride ion", "its_anions": [{"atom": "Cl", "its_metals_(and_how_many_O_each_has)": "Zn at 2.27 Å (3 O), Zn at 2.59 Å (3 O), Zn at 2.73 Å (4 O)", "Bader_charge_e": -0.67}], "from_the_chosen_site_Å": 3.46, "film's_change": {"furthest_move": "O by 3.32 Å", "move_over_0.5_Å": "1 O, 5 Zn and 1 Ga", "bonds_broken": "1 Ga–O and 6 Zn–O", "bonds_made": "1 Ga–O and 3 Zn–O"}, "atoms_within_3.5_Å_xyz": "Cl 0.00 0.00 0.00; Zn -0.86 1.97 -0.74; Zn -1.60 -0.85 -1.85; Zn 1.19 0.01 2.46; O 2.60 -0.64 1.06; Zn -0.89 -2.83 -0.14; Ga 2.95 0.38 -0.39; O 2.30 0.01 -2.05; O -2.22 1.11 -1.82; O -2.08 0.07 2.34; O -2.57 -1.76 -0.45; O 0.27 -2.85 1.34; O 0.31 -2.78 -1.67; O 0.43 1.72 2.79; O -1.51 2.78 0.95; Ga -1.37 1.73 2.57; Zn -3.30 -0.47 0.93; O 0.42 3.06 -1.59", "its_own_atoms'_wavenumbers_cm⁻¹": [275, 176, 146], "formation_energy_eV": {"r²SCAN": -2.12, "HSE06": -2.12, "DD-PBE0": -2.79, "HISS": -2.82, "HSE06, relaxed": -2.14}, "of_which_the_images'_correction_in_r²SCAN_eV": 0.13, "to_add_for_a_free_energy_eV": {"against": "1 bar of Cl₂"}}], "repeats": [{"method": "r²SCAN in VASP 6.6.1, with its usual PAW potentials (In_d, Ga_d, Zn, O and Cl), at 600 eV and at the same k-point and structures. Where a filled level lies within 0.5 eV of the conduction edge, the lower of a singlet and a triplet is taken. A charged cell's PBEsol start warns of BRMIX, as it begins from neutral atoms. The gases, the alignment, the gap and the edge are VASP's own, the last two from a run at Γ alone.", "cell's_gap_eV": 1.86, "formation_energy_by_charge_eV": {"−1": -1.99}}], "notes": ["At charge −1, the film doesn't go back once the defect is undone, but in r²SCAN stays 0.25 eV over where it began."], "note_on_the_runs": "A run of rough relaxations has up to four, with the time of all and the steps of the longest.", "run_times": ["rough r²SCAN relaxations of a search, in our DFT code, 14 runs (162 to 163 atoms): 93 to 2,493 s each on 4 vCPUs (AMD EPYC, Intel Xeon).", "relaxations with a learned potential, and not DFT (163 atoms): 4 s on one shared H100.", "r²SCAN relaxation and single point, in our DFT code, 3 runs (162 to 163 atoms): 206 to 229 s each on 8 vCPUs (AMD EPYC).", "single points in HSE06, DD-PBE0, HISS, with the search for lower states, in our DFT code, 2 runs (162 to 163 atoms): 40 to 49 s each on one H100.", "HSE06 relaxation and single point, in our DFT code, 2 runs (162 to 163 atoms): 22 s each on one H100.", "r²SCAN force constants by finite differences, in our DFT code, 2 runs (162 to 163 atoms): 241 to 478 s each on 8 vCPUs (AMD EPYC, Intel Xeon).", "the molecule Cl₂ in each method, with its modes, in our DFT code (2 atoms): 325 s on 8 vCPUs (Intel Xeon).", "single points in r²SCAN, HSE06, DD-PBE0, HISS, with the search for lower states, in our DFT code (162 atoms): 104 s on one H100.", "single points in HSE06, with the search for lower states, in our DFT code (162 atoms): 36 s on one H100."]}